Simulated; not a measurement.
{"formula": "Fe3Al2Si", "space_group": "P-3m1", "property": "Bader charges", "method": {"name": "r²SCAN, with Bader's analysis of the density", "program": "our DFT code", "known_error": "In our tests on over 100 crystals, our DFT code's and VASP's mean charges of an element differed by 0.01 e in the median, and by about 0.3 e at most, in perchlorates, where our DFT code's match a calculation with all the electrons."}, "notes": ["Sites are numbered by element in the order of the structure's list, and are given only where an element's atoms differ by 0.05 e or more.", "A Bader charge is not an oxidation state: in a salt it's usually smaller, and in an alloy it also counts how the atoms share the space.", "Our own script averages the atoms' charges, and gives any maximum of the density on a bond between two like atoms of a non-metal or metalloid to those atoms.", "Electrons between the atoms, as in an electride, count as an atom's unless the density has a maximum there.", "The remaining notes are on the crystal's structure and ground state.", "r²SCAN puts the magnetic metals Cr, Fe and Co too low in energy beside many of their compounds, so one that has been made can seem unstable, most of all where that element is among its competing phases.", "r²SCAN can give a metal moments that are too large, or that the real one lacks, and can choose the wrong order."], "caution": "The crystal's structure or ground state is in some doubt; see the notes after the results.", "structure": {"cell": {"a": 3.974, "c": 4.907}, "sites": [["Fe", "1a", 0, 0, 0], ["Fe", "2d", "1/3", "2/3", 0.3474], ["Al", "2d", "1/3", "2/3", 0.8432], ["Si", "1b", 0, 0, 0.5]], "relaxed_in": "r²SCAN", "starting_structure": "a calculated one from the Alexandria database"}, "values": {"mean_charges_e": {"Fe": -1.34, "Al": 2.06, "Si": -0.11}, "charges_of_unlike_sites_e": {"Fe1": -1.76, "Fe2": -1.13}, "mean_basin_volumes_Å3": {"Fe": 15.1, "Al": 4.7, "Si": 12.5}}, "ground_state": {"method": "r²SCAN", "program": "our DFT code", "energy_above_hull_meV_per_atom": 66, "magnetic_order": "antiferromagnetic", "kind_of_order_is_decided_in_this_method": false}, "notes_on_the_results": {"notes": ["The remaining notes are on the crystal's structure and ground state.", "The magnetic order is undecided, since the lowest states are too close to rank with confidence.", "In its magnetic order, a distortion strains the crystal by up to 1.7% and shifts atoms by up to 0.05 Å, which is averaged out in the structure that is given."]}, "run_times": {"this_property": ["Our DFT code, r²SCAN single point with Bader charges (12 atoms, 960 k-points, spin-polarised): 61 s on 16 vCPUs (AMD EPYC)."]}}